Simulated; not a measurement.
{"formula": "La2Mo2O7", "space_group": "Pnnm", "property": "vacancy", "of": {"defect": "La vacancy", "charge": 0}, "method": {"name": "r²SCAN+U (U = 2.7 eV on Mo) supercell, relaxed in a fixed cell", "program": "dft"}, "notes": ["It is in an antiferromagnetic supercell of 88 atoms that repeats every 9.9 Å.", "In the compound the chemical potential of La is at most its element's, and wherever it is lower, the vacancy costs less by as much.", "Only the neutral defect was calculated, though in a crystal with a gap a charged one may cost less.", "The remaining notes are on the crystal's structure and ground state.", "A real form can lie above another if it is made at high pressure or temperature. DFT can also misrank two forms, as r²SCAN puts rutile above anatase, and hcp Co above bcc.", "The gap in r²SCAN+U may be too narrow, but a U on Mo or W can also open a gap in a crystal that is really a metal.", "r²SCAN+U can choose the wrong magnetic order, or give one to a crystal that really has none."], "caution": "The crystal's structure or ground state is in some doubt; see the notes after the results.", "values": {"formation_energy_with_its_atom_put_in_its_element_eV": 7.83, "element_as": "double hcp La (space group P6_3/mmc)", "change_of_net_moment_muB": 3.0}, "structure": {"cell": {"a": 6.041, "b": 12.414, "c": 3.929}, "sites": [["La", "4g", 0.3973, 0.3445, 0], ["Mo", "4g", 0.311, 0.0534, 0], ["O", "2a", 0, 0, 0], ["O", "4g", 0.1459, 0.201, 0], ["O", "4g", 0.2295, 0.5438, 0], ["O", "4g", 0.3882, 0.884, 0]], "relaxed_in": "r²SCAN+U (U = 2.7 eV on Mo)", "starting_structure": "a measured one from the Crystallography Open Database"}, "ground_state": {"method": "r²SCAN+U", "program": "dft", "energy_above_hull_meV_per_atom": 67, "magnetic_order": "antiferromagnetic"}, "notes_on_the_results": {"notes": ["Relaxing moves the nearest atoms: 7 O by 0.13 to 0.32 Å outwards.", "The crystal's gap in r²SCAN+U is 1.20 eV, and the vacancy leaves no level deep in it, and no free electrons or holes.", "If La's charge in the crystal is +3, as was assumed, its vacancy leaves three holes. A U can hold them on single atoms, so relaxations were started with them on chosen atoms, and with none chosen. In the lowest, they go mainly to 1 Mo at 3.4 Å, 1 Mo at 3.5 Å, 1 Mo at 3.7 Å and 1 Mo at 5.2 Å from the empty site. The moment within those atoms' spheres is 0.2 to 1.0 μB, against 0.9 in the crystal. Of the three starts, two ended in that state. The start on 1 Mo at 3.4 Å, 1 Mo at 3.7 Å and 1 Mo at 5.4 Å ended with them on 1 Mo at 3.4 Å, 1 Mo at 3.5 Å, 1 Mo at 3.7 Å, 1 Mo at 5.2 Å and 1 Mo at 5.4 Å, 0.14 eV higher, and with a net moment of 1.0 μB in the cell against the lowest's 3.0. No start put a lone hole on a single anion. Other placements may be lower.", "A learned potential (PET-OMat) gave DFT its first guess, and found no other low minimum by pushing the atoms around this vacancy. Two further starting structures for DFT had a new bond between two of the vacancy's anions. Those gave no clearly lower form. Also relaxed: the same site from a starting structure with bonded anions, 0.28 eV higher (its largest move is O's 0.40 Å).", "The remaining notes are on the crystal's structure and ground state.", "The crystal lies 67 meV per atom above another structure of this formula, one built by analogy with a form of Sm₂Mo₂O₇, in space group I4_1/a.", "A U works against bonds between atoms of Mo or W, and favours moments in their place: in our tests with r²SCAN, it removed the pairs of MoO₂'s measured structure, and took the real La₂Mo₂O₇ from 9 to 67 meV per atom above the hull. This crystal has such bonds, so its energy above the hull is probably too high. Here such atoms have moments and lie near enough to bond, so those moments, the structure and any gap may be false."]}, "run_times": {"this_property": ["The learned potential PET-OMat, relaxations of a supercell with a vacancy (87 atoms, 1 defect position): 78 s on 16 vCPUs (Intel Xeon).", "r²SCAN+U relaxation in a fixed cell, 11 runs (8 k-points, spin-polarised): from 4.8 min (87 atoms, 10 steps) to 19 min (87 atoms, 25 steps) on 16 vCPUs (AMD EPYC), summing to 2.2 h.", "r²SCAN+U single point, 3 runs (spin-polarised): from 28 s (44 atoms, 16 k-points) to 2.2 min (87 atoms, 16 k-points) on 16 vCPUs (AMD EPYC), summing to 3.3 min.", "Together these used 36 vCPU-hours.", "Its runs, timed or not, include those on the perfect crystal, but not any shared ones behind its element's energy."]}}